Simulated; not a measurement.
{"formula": "Y4NiB14", "space_group": "P4/mnc", "property": "electric field gradients and quadrupole couplings", "method": {"name": "r²SCAN", "program": "our DFT code", "known_error": "In our tests on 74 crystals, 83 quadrupole couplings of various elements lay typically 10% from the measured ones, and within 25% four times in five, though small ones can be far off."}, "notes": ["The gradients are for atoms at rest. Vzz is the tensor's principal value of largest size. A coupling is the size of eQVzz/h, for the isotope's tabulated quadrupole moment Q (Stone, IAEA, INDC(NDS)-0833, 2021). A site's number counts its element's sites in the structure's order.", "The gradient at Ni is less sure than the known error says. In our repeats of gradients over 0.3 × 10²¹ V/m² that passed our other checks, our DFT code's and VASP's sizes differed by over a quarter at 17 of 48 sites of Ni and 12 of 44 of Ir, against 4% of all others."], "caution": "Some of these results are doubtful; see the notes after them.", "values": {"sites": {"Y": {"Vzz_1e21_V_per_m2": -5.29, "asymmetry": 0.29}, "Ni": {"Vzz_1e21_V_per_m2": 4.98, "asymmetry": 0.0, "isotope": "61Ni", "quadrupole_coupling_size_MHz": 19.5, "highest_NQR_line_MHz": 9.75}, "B1": {"Vzz_1e21_V_per_m2": -0.65, "asymmetry": 0.0, "Vzz_axis": "along c (towards a neighbouring B)", "isotope": "11B", "quadrupole_coupling_size_MHz": 0.636, "highest_NQR_line_MHz": 0.318}, "B2": {"Vzz_1e21_V_per_m2": 1.16, "asymmetry": 0.38, "Vzz_axis": "along c", "isotope": "11B", "quadrupole_coupling_size_MHz": 1.14, "highest_NQR_line_MHz": 0.583}, "B3": {"Vzz_1e21_V_per_m2": -0.73, "asymmetry": 0.17, "Vzz_axis": "at right angles to c (towards a neighbouring B)", "isotope": "11B", "quadrupole_coupling_size_MHz": 0.715, "highest_NQR_line_MHz": 0.359}}}, "structure": {"cell": {"a": 7.228, "c": 7.492}, "sites": [["Y", "8h", 0.1937, 0.3311, 0], ["Ni", "2a", 0, 0, 0], ["B", "4e", 0, 0, 0.3886], ["B", "8g", 0.0895, 0.5895, 0.25], ["B", "16i", 0.039, 0.8261, 0.2316]], "relaxed_in": "r²SCAN", "starting_structure": "a guess, made by putting other elements into another crystal's structure, and relaxing or resizing it with learned potentials"}, "ground_state": {"method": "r²SCAN", "program": "our DFT code", "energy_above_hull_meV_per_atom": 0, "magnetic_order": "none"}, "notes_on_the_results": {"notes": ["By Löwdin's projections, B1's p orbital along the axis of Vzz holds 0.89 electrons, and the two across it 0.82 each on average; B2's p orbital along the axis of Vzz holds 0.81 electrons, and the two across it 0.89 each on average; B3's p orbital along the axis of Vzz holds 0.87 electrons, and the two across it 0.84 each on average. These counts move charge from anions to cations, so they compare only between sites with like neighbours, and to about 0.03 electron. In our tests an imbalance of under 0.2 electron followed the gradient poorly.", "At Y and Ni, a coarser mesh of k-points may change the gradient by up to a quarter, or by 0.04 × 10²¹ V/m² where it is small."]}, "run_times": {"this_property": ["Our DFT code, r²SCAN single point with electric field gradients, 2 runs (38 atoms): 7 s (128 k-points) and 14 s (250 k-points) on 16 vCPUs (AMD EPYC).", "Our DFT code, r²SCAN single point (38 atoms, 250 k-points): 22 s on 16 vCPUs (AMD EPYC).", "Together these used 11 vCPU-minutes."]}}